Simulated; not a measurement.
{"formula": "Li8N2Po", "space_group": "I4_1md", "property": "refractive index and optical absorption", "method": {"name": "r²SCAN by independent particles, moved to HSE06's gap, without excitons, local fields, phonons or spin–orbit coupling", "program": "dft", "known_error": "In our tests on 54 crystals with direct gaps over 1.2 eV, it missed the refractive index measured below the gap by 3% on average, while Abbe numbers were about a quarter too high, and absorption near the edge was often only half the measured."}, "notes": ["The onsets share the error of HSE06's gap. We have no test against measurement on compounds of Po or At, and in our tests on 56 of Tl, Pb or Bi, HSE06 without spin–orbit coupling missed the measured gap by 0.5 eV on average, and was usually too wide.", "The remaining notes are on the crystal's structure and ground state.", "Nearly all the compounds of Po from which the hull is built are copies of like elements' compounds, so a missing competing phase is likelier than usual.", "Without spin–orbit coupling, the gap in r²SCAN of a compound of Pb, Bi or Po can be far wider than the real one, as it is in PbTe and Bi₂Te₃.", "With spin–orbit coupling a gap in r²SCAN is usually too narrow, so it needn't be nearer the real one than the gap without."], "caution": "Some of these results are doubtful; see the notes after them.", "structure": {"cell": {"a": 7.234, "c": 10.31}, "sites": [["Li", "4a", 0, 0, 0], ["Li", "4a", 0, 0, 0.4163], ["Li", "8b", 0, 0.1543, 0.1812], ["Li", "16c", 0.1852, 0.25, 0.5439], ["N", "8b", 0, 0.2695, 0.3733], ["Po", "4a", 0, 0, 0.7278]], "relaxed_in": "r²SCAN", "starting_structure": "a guess, made by putting other elements into another crystal's structure, with its cell estimated from like compounds, by learned potentials and a fit to DFT's volumes"}, "values": {"refractive_index_at_long_wavelengths": 2.41, "electronic_permittivity": 5.82, "refractive_index_at_589_nm": 2.61, "refractive_index_at_589_nm_by_polarisation": {"across c": 2.62, "along c": 2.6}, "birefringence_at_long_wavelengths": 0.009, "birefringence_at_589_nm": 0.018, "abbe_number": 8.4, "onset_of_direct_absorption_at_1_per_μm_eV": 2.79, "onset_above_band_gap_eV": 0.04, "onset_of_direct_absorption_at_10_per_μm_eV": 3.47, "direct_absorption_at_589_nm_per_μm": 0, "efficiency_of_an_ideal_solar_cell_0.5_μm_thick_by_direct_absorption_percent": 7.0}, "ground_state": {"method": "r²SCAN", "program": "dft", "energy_above_hull_meV_per_atom": 0, "magnetic_order": "none"}, "notes_on_the_results": {"notes": ["Every transition is moved up by 0.28 eV, which makes the least direct gap 2.75 eV, as in HSE06. That is also its band gap.", "The transition across r²SCAN's least direct gap, at Γ, is allowed: its Kane energy 2|p|²/m is 6.14 eV, as a mean over polarisations (6.1 across c and 6.3 along c). That is summed over the 3 transitions within about 0.03 eV of the lowest.", "The polarisations' onsets lie close together: their spread, from where one reaches 1 per μm to where all do, is 0.02 eV.", "Up to 10 eV, the mean ε₂, smoothed by 0.1 eV, has a peak of 13 at 4.3 eV.", "Sunlight (AM1.5G) offers 3.5 mA/cm² above the band gap of 2.75 eV, of which a film 500 nm thick on a mirror, with no reflection at its front, absorbs 3.1. With only the radiative loss of a perfect absorber with that gap, a film's efficiency would be 7.0%.", "Spin–orbit coupling, which is left out, narrows the least direct gap by 0.31 eV, and may move the onsets by as much. The Abbe number would be lower, with the edge so near to blue light. A solar cell's efficiency could be far from this one."]}, "run_times": {"this_property": ["HSE06 single point with band energies (22 atoms, 75 k-points, bands at 5 k-points): 2.4 min on 16 vCPUs (Intel Xeon).", "r²SCAN single point with independent-particle optics, 2 runs (22 atoms, 75 k-points): 39 s (1 k-point for the optics, 31 empty bands) and 6.7 min (61 empty bands, k·p interpolation between the k-points) on 4 vCPUs (Intel Xeon).", "Together these used 68 vCPU-minutes."]}}